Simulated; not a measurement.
{"formula": "SrMgAg4Sn2", "space_group": "R-3m", "property": "electric field gradients and quadrupole couplings", "method": {"name": "r²SCAN", "program": "dft", "known_error": "In our tests on 74 crystals, 83 quadrupole couplings of various elements lay typically 10% from the measured ones, and within 25% four times in five, though small ones can be far off."}, "notes": ["The gradients are for atoms at rest. Vzz is the tensor's principal value of largest size. A coupling is the size of eQVzz/h, for the isotope's tabulated quadrupole moment Q (Stone, IAEA, INDC(NDS)-0833, 2021). A site's number counts its element's sites in the structure's order.", "Spin–orbit coupling is left out, which can move the gradients at and beside Sn. In our tests it moved some heavy elements' by next to nothing, and Bi's in Bi₂Se₃ by over half."], "caution": "Some of these results are doubtful; see the notes after them.", "structure": {"cell": {"a": 4.754, "c": 27.508}, "sites": [["Sr", "3a", 0, 0, 0], ["Mg", "3b", 0, 0, 0.5], ["Ag", "6c", 0, 0, 0.1389], ["Ag", "6c", 0, 0, 0.4029], ["Sn", "6c", 0, 0, 0.2475]], "relaxed_in": "r²SCAN", "starting_structure": "a calculated one from the Alexandria database"}, "values": {"sites": {"Sr": {"Vzz_1e21_V_per_m2": -0.13, "asymmetry": 0.0, "isotope": "87Sr", "quadrupole_coupling_size_MHz": 0.928, "highest_NQR_line_MHz": 0.155}, "Mg": {"Vzz_1e21_V_per_m2": 0.13, "asymmetry": 0.0, "Vzz_axis": "along c (towards a neighbouring Ag)", "isotope": "25Mg", "quadrupole_coupling_size_MHz": 0.641, "highest_NQR_line_MHz": 0.192}, "Ag1": {"Vzz_1e21_V_per_m2": -1.72, "asymmetry": 0.0}, "Ag2": {"Vzz_1e21_V_per_m2": 11.6, "asymmetry": 0.0}, "Sn": {"Vzz_1e21_V_per_m2": 4.99, "asymmetry": 0.0}}}, "ground_state": {"method": "r²SCAN", "program": "dft", "energy_above_hull_meV_per_atom": 92, "magnetic_order": "none"}, "notes_on_the_results": {"notes": ["At Sr, Ag1, Ag2 and Sn, a coarser mesh of k-points may change the gradient by up to a quarter, or by 0.04 × 10²¹ V/m² where it is small."]}, "run_times": {"this_property": ["r²SCAN single point with electric field gradients, 2 runs (8 atoms): 7 s (1,323 k-points) and 17 s (2,704 k-points) on 16 vCPUs (AMD EPYC)."]}}